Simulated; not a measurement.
{"formula": "HfCuGe", "space_group": "I4/mmm", "property": "Seebeck coefficient against doping and temperature", "of": {"carriers": "electrons"}, "method": {"name": "Boltzmann equation at a constant relaxation time, on HSE06's bands with spin–orbit coupling, as our own script fitted them to its levels and r²SCAN's", "program": "The DFT code and BoltzTraP2 26.3.1", "known_error": "In our tests on five undoped semimetals at 300 K, it had the wrong sign in two, and missed the measured coefficients by 8 to 79 μV/K, while it gave another, Fe₂VAl, a false gap of about 1 eV. In later tests with the DFT code on ScAs and WSi₂, whose bands overlap by over 1 eV, it had the right signs, and missed their small coefficients by up to 7 μV/K. Our only test on a doped crystal whose bands overlap by over 0.1 eV in r²SCAN was Cu₃SbSe₄, which is really a semiconductor, and there it missed measured coefficients by up to 370 μV/K."}, "notes": ["Each mass is that of one parabolic band with as many electrons and the same conductivity or Seebeck coefficient. Those are of the electrons alone, and count the undoped crystal's own among them.", "The values without an axis are for grains of all orientations side by side.", "While one sign of carrier conducts, the coefficient depends on how the relaxation time changes with energy, and not on its length. The second set of values has scattering in proportion to the density of states, which in doped crystals missed measurements by more, nearly always falling short, and sometimes had the wrong sign. Among undoped semimetals it had the measured sign in CoSi, NbP, NbAs, TaAs and ScAs, but on r²SCAN's bands not in Fe₂VAl.", "Doping only moves the Fermi level in the static crystal's bands, which is crude at 10²¹ per cm³. Phonon drag and polarons are left out, and whether the crystal can be so doped or so heated isn't calculated."], "caution": "Some of these results are doubtful; see the notes after them.", "values": {"net_doping_per_cm3": [1e+18, 1e+19, 1e+20, 1e+21], "seebeck_coefficient_microvolt_per_K": {"300 K": [-2, -2, -2, -1], "600 K": [-3, -3, -3, -1], "900 K": [-3, -3, -3, -2]}, "seebeck_coefficient_with_scattering_by_density_of_states_microvolt_per_K": {"300 K": [-6, -6, -5, -2], "600 K": [-11, -11, -11, -6], "900 K": [-16, -16, -15, -9]}, "seebeck_coefficient_by_axis_microvolt_per_K": {"a": {"300 K": [-3, -3, -3, -2], "600 K": [-5, -5, -5, -4], "900 K": [-7, -7, -7, -5]}, "c": {"300 K": [1, 1, 1, 2], "600 K": [4, 4, 4, 5], "900 K": [9, 9, 9, 10]}}, "conductivity_over_relaxation_time_1e18_per_ohm_m_s": {"300 K": [420, 420, 420, 430], "600 K": [420, 420, 420, 420], "900 K": [420, 420, 420, 420]}, "conductivity_over_relaxation_time_by_axis_1e18_per_ohm_m_s": {"a": {"300 K": [470, 470, 470, 480], "600 K": [470, 470, 470, 480], "900 K": [470, 470, 470, 480]}, "c": {"300 K": [320, 320, 320, 310], "600 K": [320, 320, 320, 310], "900 K": [320, 320, 310, 310]}}, "undoped_seebeck_coefficient_microvolt_per_K": {"300 K": -2, "600 K": -3, "900 K": -3}, "undoped_seebeck_coefficient_with_scattering_by_density_of_states_microvolt_per_K": {"300 K": -6, "600 K": -11, "900 K": -16}, "undoped_seebeck_coefficient_by_axis_microvolt_per_K": {"a": {"300 K": -3, "600 K": -5, "900 K": -7}, "c": {"300 K": 1, "600 K": 4, "900 K": 9}}, "undoped_conductivity_over_relaxation_time_1e18_per_ohm_m_s": {"300 K": 420, "600 K": 420, "900 K": 420}, "undoped_conductivity_over_relaxation_time_by_axis_1e18_per_ohm_m_s": {"a": {"300 K": 470, "600 K": 470, "900 K": 470}, "c": {"300 K": 320, "600 K": 320, "900 K": 320}}, "undoped_carriers_of_each_sign_per_cm3": {"300 K": 4.9e+21, "600 K": 4.9e+21, "900 K": 5e+21}, "fermi_level_above_the_conduction_band_bottom_eV": {"300 K": [1.39, 1.39, 1.4, 1.46], "600 K": [1.39, 1.39, 1.4, 1.47], "900 K": [1.39, 1.39, 1.4, 1.47]}, "conductivity_mass_in_electron_masses": {"300 K": [0.74, 0.74, 0.74, 0.75], "600 K": [0.74, 0.74, 0.74, 0.76], "900 K": [0.75, 0.75, 0.75, 0.76]}, "seebeck_mass_in_electron_masses": {"300 K": [0.81, 0.81, 0.8, 0.73], "600 K": [0.71, 0.71, 0.71, 0.69], "900 K": [0.66, 0.66, 0.66, 0.65]}, "highest_power_factor_over_relaxation_time_1e10_W_per_m_K2_s": {"300 K": 0.14, "600 K": 0.36, "900 K": 0.34}, "doping_at_that_power_factor_per_cm3": {"300 K": 1e+17, "600 K": 1e+17, "900 K": 1e+17}, "seebeck_coefficient_at_that_power_factor_microvolt_per_K": {"300 K": -2, "600 K": -3, "900 K": -3}, "overlap_of_these_bands_eV": 2.57}, "structure": {"cell": {"a": 3.766, "c": 13.452}, "sites": [["Hf", "4e", 0, 0, 0.1692], ["Cu", "4c", 0, 0.5, 0], ["Ge", "4e", 0, 0, 0.3728]], "relaxed_in": "r²SCAN", "starting_structure": "a calculated one from the Materials Project"}, "ground_state": {"method": "r²SCAN", "program": "dft", "energy_above_hull_meV_per_atom": 0, "magnetic_order": "none"}, "notes_on_the_results": {"notes": ["The bands are r²SCAN's, corrected by a fit to HSE06's own levels at 66 k-points. Near the edges the fit misses a point that is left out of it by about 27 meV, on average.", "The bands have an overlap of 2.57 eV, against an overlap of 2.21 eV in r²SCAN with spin–orbit coupling. A narrow gap or an overlap can change much with the method, and these results with it.", "Within 0.3 eV of their bottom, the conduction bands have minima at the zone-boundary point k = (0.5, 0.5, 0.5) (2 valleys) and at a point near k = (0.44, 0.44, 1) (4 valleys, 0.01 eV higher). Here k is in the reciprocal axes of the conventional cell. Valleys with a barrier of under 15 meV between them count as one.", "BoltzTraP2 interpolated the bands from 794 k-points that symmetry leaves distinct, and misses further points in and around the overlap by about 7 meV.", "If the real crystal has a gap, even HSE06 may leave it too narrow or closed, since the structure was relaxed without one, which can move the bonds that set it.", "The undoped crystal's own electrons and holes change the coefficient by 10 μV/K or more up to 10²¹ per cm³ at 300 K, up to 10²¹ at 600 K and up to 10²¹ at 900 K, and the second set's often at heavier doping and lower temperature too. Those values hang on the overlap, and on giving electrons and holes the same relaxation time.", "The undoped values hang on the overlap, and the coefficient above all on the assumption that electrons and holes have the same relaxation time.", "The highest power factor is sought among the dopings of 10¹⁷ to 10²¹ per cm³ that give the coefficient the carriers' own sign, and leave the Fermi level within 0.5 eV of the overlap. At 300, 600 and 900 K it is still rising at one of those limits. At 300, 600 and 900 K its coefficient is under 100 μV/K in size, so the carriers' own conduction of heat would leave a poor thermoelectric."]}, "run_times": {"this_property": ["r²SCAN+SOC single point with band energies, 13 runs (6 atoms, 512 k-points): from 11 s (bands at 12 k-points) to 23 s (bands at 107 k-points) on 16 vCPUs (AMD EPYC), summing to 4.0 min.", "Gaussian-process model of a hybrid's correction to the bands, 5 runs: 1 to 2 s each on 4 vCPUs (Intel Xeon), summing to 7 s.", "HSE06+SOC single point with band energies, 5 runs (6 atoms, 75 k-points, light settings): from 4.5 min (bands at 9 k-points) to 7.2 min (bands at 12 k-points) on 16 vCPUs (AMD EPYC), summing to 31 min.", "BoltzTraP2, band interpolation and Boltzmann transport (6 atoms, 13 bands, 794 irreducible k-points): 32 s on 4 vCPUs (Intel Xeon).", "BoltzTraP2, band interpolation and search for valleys (6 atoms, 13 bands, 794 irreducible k-points): 25 s on 4 vCPUs (Intel Xeon).", "Together these used 9.4 vCPU-hours."]}}